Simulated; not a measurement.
{"formula": "C10H12N2O5S", "space_group": "P2_1", "property": "Bader charges", "method": {"name": "r²SCAN+rVV10, with Bader's analysis of the density", "program": "our DFT code", "known_error": "In our tests on over 100 crystals, our DFT code's and VASP's mean charges of an element differed by 0.01 e in the median, and by about 0.3 e at most, in perchlorates, where our DFT code's match a calculation with all the electrons."}, "notes": ["Sites are numbered by element in the order of the structure's list, and are given only where an element's atoms differ by 0.05 e or more.", "A Bader charge is not an oxidation state: in a salt it's usually smaller, and in an alloy it also counts how the atoms share the space.", "Our own script averages the atoms' charges, and gives any maximum of the density on a bond between two like atoms of a non-metal or metalloid to those atoms.", "The remaining notes are on the crystal's structure and ground state.", "In a crystal of molecules, the gap in r²SCAN+rVV10 was typically 35 to 45% narrower than by G₀W₀ in our tests."], "values": {"mean_charges_e": {"C": 0.32, "H": 0.24, "O": -1.31, "N": -1.35, "S": 3.15}, "charges_of_unlike_sites_e": {"C1": -0.01, "C2": -0.03, "C3": -0.03, "C4": -0.23, "C5": -0.02, "C6": -0.04, "C7": 1.71, "C8": 1.54, "C9": 0.37, "C10": -0.02, "H1": 0.1, "H2": 0.08, "H3": 0.11, "H4": 0.11, "H5": 0.08, "H6": 0.5, "H7": 0.48, "H8": 0.66, "H9": 0.46, "H10": 0.1, "H11": 0.09, "H12": 0.08, "O1": -1.39, "O2": -1.4, "O3": -1.25, "O4": -1.26, "O5": -1.25, "N1": -1.39, "N2": -1.3}, "mean_basin_volumes_Å3": {"C": 9.3, "H": 4.9, "O": 17.7, "N": 15.6, "S": 5.8}}, "structure": {"cell": {"a": 10.346, "b": 5.083, "c": 10.824, "beta": 92.95}, "sites": [["C", "2a", 0.0004, 0, 0.1789], ["C", "2a", 0.0414, 0.1857, 0.6155], ["C", "2a", 0.0619, 0.6284, 0.3119], ["C", "2a", 0.0812, 0.7881, 0.2097], ["C", "2a", 0.1016, 0.5554, 0.7468], ["C", "2a", 0.1214, 0.3998, 0.6438], ["C", "2a", 0.3501, 0.9515, 0.4178], ["C", "2a", 0.3857, 0.1847, 0.7783], ["C", "2a", 0.4003, 0.8155, 0.304], ["C", "2a", 0.4537, 0.3737, 0.6973], ["H", "2a", 0.0175, 0.1199, 0.0987], ["H", "2a", 0.0598, 0.0637, 0.5362], ["H", "2a", 0.1252, 0.4625, 0.333], ["H", "2a", 0.1653, 0.7192, 0.7697], ["H", "2a", 0.1995, 0.4439, 0.5841], ["H", "2a", 0.3062, 0.1413, 0.944], ["H", "2a", 0.3163, 0.106, 0.1896], ["H", "2a", 0.3628, 0.9027, 0.5999], ["H", "2a", 0.3778, 0.4458, 0.9204], ["H", "2a", 0.3845, 0.6038, 0.3128], ["H", "2a", 0.411, 0.3531, 0.6035], ["H", "2a", 0.4407, 0.5762, 0.7273], ["O", "2a", 0.1938, 0.8615, 0.0034], ["O", "2a", 0.2563, 0.4676, 0.1295], ["O", "2a", 0.2946, 0.1624, 0.4138], ["O", "2a", 0.3546, 0.9615, 0.7388], ["O", "2a", 0.381, 0.814, 0.5177], ["N", "2a", 0.3374, 0.9093, 0.1891], ["N", "2a", 0.3612, 0.2596, 0.8921], ["S", "2a", 0.2179, 0.7404, 0.1227]], "relaxed_in": "r²SCAN+rVV10", "starting_structure": "a measured one from the Crystallography Open Database"}, "ground_state": {"method": "r²SCAN+rVV10", "program": "our DFT code", "energy_above_hull_meV_per_atom": 198, "magnetic_order": "none"}, "notes_on_the_results": {"notes": ["The basins leave out 2% of the cell, where the density is under 0.001 electrons per bohr³.", "The remaining notes are on the crystal's structure and ground state.", "Its volume ends 5% smaller than in the measured structure from which it began. The calculation leaves out thermal and zero-point expansion."]}, "run_times": {"this_property": ["Our DFT code, r²SCAN+rVV10 single point with Bader charges (60 atoms, 72 k-points): 43 s on 16 vCPUs (AMD EPYC)."]}}